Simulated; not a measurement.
{"formula": "K3Pu2O7", "space_group": "I4/mmm", "property": "magnetic ground state among collinear orders", "method": {"name": "r²SCAN", "program": "dft", "known_error": "On compounds of Ce, Yb and the actinides in our tests, it told rightly whether a magnet has a net moment or is an antiferromagnet in 29 of 41, and gave moments to 30 of 43 that have no magnetic order."}, "notes": ["The moments are spins alone, and a site's is that within a sphere whose radius is about 0.4 of its atom's shortest bond.", "A label such as O2 counts that element's sites, in the structure's order.", "The values with spin–orbit coupling rest on a further run, with no atom moved and the spins started along c. All the others leave it out. A small change in an actinide's spin doesn't show that the coupling matters little.", "A partly filled 5f shell has several states in r²SCAN, and a calculation can end in one that is up to 0.1 eV per atom above the lowest, with another gap and another ranking of the magnetic orders.", "The moments on plutonium are the spins alone, without the orbital moment, which opposes the spin and is usually as large or larger. The real moments on plutonium, and their order, may be quite different, or they may vanish.", "The fillings of the 5f orbitals in these states weren't compared, so some of the difference between them may not be a coupling of the spins.", "r²SCAN can give a metal moments that are too large, or that the real one lacks, and can choose the wrong order."], "caution": "Some of these results are doubtful; see the notes after them.", "values": {"magnetic_order": "antiferromagnetic", "kind_of_order_is_decided_in_this_method": true, "net_moment_μB_per_formula_unit": 0.0, "site_moments_μB": {"Pu": [2.36, -2.36], "O2": [0.16, -0.16], "O3": [0.09, -0.09]}, "with_spin_orbit": {"sizes_of_spin_moments_μB": {"Pu": 2.2, "O": {"from": 0.0, "to": 0.14}}}, "without_it_on_the_same_k_points": {"sizes_of_spin_moments_μB": {"Pu": 2.37, "O": {"from": 0.0, "to": 0.17}}}, "list_of_orders_from_another_structure_or_filling": [{"order": "spins opposed in all of the Pu–Pu pairs at 4.19 Å, half at 4.27 Å and half at 7.26 Å", "energy_meV_per_magnetic_atom": -53}, {"order": "spins opposed in none of the Pu–Pu pairs at 4.19 Å, half at 4.27 Å and half at 7.26 Å", "energy_meV_per_magnetic_atom": -21}, {"order": "spins opposed in all of the Pu–Pu pairs at 4.19 Å, none at 4.27 Å and none at 7.26 Å", "energy_meV_per_magnetic_atom": -10.6}, {"order": "the ground state's order (spins opposed in all of the Pu–Pu pairs at 4.19 Å, none at 4.27 Å and all at 7.26 Å)", "energy_meV_per_magnetic_atom": -10.6}, {"order": "parallel spins", "energy_meV_per_magnetic_atom": 0}, {"order": "spins opposed in all of the Pu–Pu pairs at 4.19 Å, all at 4.27 Å and half at 7.26 Å", "energy_meV_per_magnetic_atom": 2.3}]}, "structure": {"cell": {"a": 4.282, "c": 21.581}, "sites": [["K", "2a", 0, 0, 0], ["K", "4e", 0, 0, 0.1885], ["Pu", "4e", 0, 0, 0.4027], ["O", "2b", 0, 0, 0.5], ["O", "4e", 0, 0, 0.3133], ["O", "8g", 0, 0.5, 0.0957]], "relaxed_in": "r²SCAN", "starting_structure": "a calculated one from the Alexandria database"}, "ground_state": {"method": "r²SCAN", "program": "dft", "energy_above_hull_meV_per_atom": 49}, "notes_on_the_results": {"notes": ["By their coarse meshes of k-points, the list's energies can be several meV off.", "The runs in the list of orders had another structure, spin state or filling of the orbitals than the ground state, so their energies don't measure the coupling of its spins.", "Spins are opposed in all of the Pu–Pu pairs at 4.20 Å and in none at 4.28 Å. The spins form alternating (001) layers, 4.2 to 6.6 Å apart. The pairs that O bridges at over 140° are Pu–O–Pu at 4.20 Å (180°), all opposed; and Pu–O–Pu at 4.28 Å (178°), all parallel.", "This is the lowest state found from 13 collinear starts. The list's distances and energies, per Pu, are from rougher runs with fewer k-points, on the structure to which parallel spins first relaxed. With the two compared states relaxed and with the full k-points, this state lies 26 meV per Pu below parallel spins. The order that is lowest in the list ends 14.9 meV per Pu above this one. The list leaves out further states, from +0.1 up.", "Parallel spins gain 44 meV per Pu on leaving the crystal's symmetry, under which the electrons share a degenerate level's orbitals equally. That comes from filling some of those orbitals rather than others, together with the distortion, and mostly from the filling if the atoms hardly move. The comparison of the orders allows for it.", "Spin–orbit coupling, which the search of orders leaves out, splits an f shell's levels by itself, so the real crystal may gain nothing by distorting.", "A distortion to a lower symmetry strains the crystal by up to 0.2% and shifts atoms by up to 0.02 Å, which is averaged out in the structure that is given. Before that averaging, Pu has 6 O at 1.93 to 2.15 Å.", "r²SCAN puts the filled 5f levels of plutonium too high and the empty ones too low, which can close a gap. Such salts are usually insulators, so the real crystal may well have a gap."]}}